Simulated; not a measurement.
{"formula": "La3MnFeS7", "space_group": "P6_3", "property": "infrared spectrum", "method": {"name": "r²SCAN, from the harmonic vibrations at Γ and the Born charges, with those charges from Berry phases, and with the electronic permittivity in HSE06", "program": "dft", "known_error": "In our tests of r²SCAN on 200 measured infrared and Raman lines of 41 crystals, half of the frequencies were within 1.6% and nine in ten within 7%, soft ones worst, but no intensity was compared with a measurement; none of those tests was on a magnet."}, "notes": ["In our tests HSE06's electronic permittivity was 5% below the measured one in MnO, and 7 to 25% below PBEsol+U's in four oxides.", "By symmetry, the optical modes are 12E2, seen in Raman spectra alone; 11A + 11E1, seen in both Raman and infrared spectra; and 12B, seen in neither.", "Only a few kinds of bond are examined in naming a mode's motion, so it may also stretch others.", "The lines are at their harmonic, transverse frequencies. Stability away from Γ wasn't calculated. Intensities are areas, averaged over directions and for a mole of the formula as it's written. A relative one has the largest as 100, and is null where symmetry forbids the line. Brackets give the direction of the field that is absorbed. Only the main shares of the kinetic energy are given.", "The remaining notes are on the crystal's structure and ground state.", "r²SCAN can choose the wrong magnetic order, or give one to a crystal that really has none."], "caution": "Some of these results are doubtful; see the notes after them.", "structure": {"cell": {"a": 10.28, "c": 6}, "sites": [["La", "6c", 0.1396, 0.3755, 0], ["Mn", "2a", 0, 0, 0.2261], ["Fe", "2b", "1/3", "2/3", 0.5844], ["S", "2b", "1/3", "2/3", 0.2129], ["S", "6c", 0.0871, 0.2335, 0.4689], ["S", "6c", 0.1012, 0.5828, 0.7249]], "relaxed_in": "r²SCAN", "starting_structure": "a calculated one from the Materials Project"}, "values": {"infrared_active_lines": 22, "strongest_line_cm-1": 138, "its_intensity_km_per_mol": 910, "total_intensity_km_per_mol": 5862, "highest_polar_longitudinal_frequency_cm-1": 394, "lines": [{"frequency_cm-1": 52, "symmetry": "A (∥ c)", "relative_intensity": 3, "raman_active": true, "kinetic_energy": "La 76%, S 19%"}, {"frequency_cm-1": 70, "symmetry": "E1 (⊥ c)", "relative_intensity": 2, "raman_active": true, "kinetic_energy": "La 88%"}, {"frequency_cm-1": 70, "symmetry": "E2", "relative_intensity": null, "raman_active": true, "kinetic_energy": "La 90%"}, {"frequency_cm-1": 77, "symmetry": "A (∥ c)", "relative_intensity": 9, "raman_active": true, "kinetic_energy": "Mn 43%, S 34%, La 22%"}, {"frequency_cm-1": 79, "symmetry": "B", "relative_intensity": null, "raman_active": false, "kinetic_energy": "La 77%"}, {"frequency_cm-1": 81, "symmetry": "E2", "relative_intensity": null, "raman_active": true, "kinetic_energy": "La 66%, S 20%"}, {"frequency_cm-1": 85, "symmetry": "B", "relative_intensity": null, "raman_active": false, "kinetic_energy": "La 86%"}, {"frequency_cm-1": 91, "symmetry": "E1 (⊥ c)", "relative_intensity": 0, "raman_active": true, "kinetic_energy": "La 68%, Mn 19%"}, {"frequency_cm-1": 104, "symmetry": "E2", "relative_intensity": null, "raman_active": true, "kinetic_energy": "La 75%"}, {"frequency_cm-1": 116, "symmetry": "E1 (⊥ c)", "relative_intensity": 7, "raman_active": true, "kinetic_energy": "S 38%, Fe 34%, La 15%"}, {"frequency_cm-1": 120, "symmetry": "E2", "relative_intensity": null, "raman_active": true, "kinetic_energy": "Mn 72%"}, {"frequency_cm-1": 130, "symmetry": "E2", "relative_intensity": null, "raman_active": true, "kinetic_energy": "La 39%, Fe 22%, S 21%"}, {"frequency_cm-1": 131, "symmetry": "B", "relative_intensity": null, "raman_active": false, "kinetic_energy": "La 92%"}, {"frequency_cm-1": 138, "symmetry": "A (∥ c)", "relative_intensity": 100, "raman_active": true, "kinetic_energy": "S 51%, Mn 44%", "motion": "stretches Mn–S"}, {"frequency_cm-1": 138, "symmetry": "E1 (⊥ c)", "relative_intensity": 60, "raman_active": true, "kinetic_energy": "La 41%, S 38%, Mn 16%"}, {"frequency_cm-1": 140, "symmetry": "A (∥ c)", "relative_intensity": 24, "raman_active": true, "kinetic_energy": "S 42%, La 30%, Fe 27%", "motion": "shifts FeS₄ groups"}, {"frequency_cm-1": 154, "symmetry": "E1 (⊥ c)", "relative_intensity": 24, "raman_active": true, "kinetic_energy": "S 88%"}, {"frequency_cm-1": 158, "symmetry": "B", "relative_intensity": null, "raman_active": false, "kinetic_energy": "S 35%, Fe 35%, La 29%", "motion": "shifts FeS₄ groups"}, {"frequency_cm-1": 164, "symmetry": "A (∥ c)", "relative_intensity": 3, "raman_active": true, "kinetic_energy": "La 88%"}, {"frequency_cm-1": 169, "symmetry": "E2", "relative_intensity": null, "raman_active": true, "kinetic_energy": "S 95%"}, {"frequency_cm-1": 176, "symmetry": "B", "relative_intensity": null, "raman_active": false, "kinetic_energy": "S 91%", "motion": "turns FeS₄ groups"}, {"frequency_cm-1": 185, "symmetry": "B", "relative_intensity": null, "raman_active": false, "kinetic_energy": "Mn 69%, S 25%"}, {"frequency_cm-1": 185, "symmetry": "E2", "relative_intensity": null, "raman_active": true, "kinetic_energy": "S 88%"}, {"frequency_cm-1": 187, "symmetry": "E1 (⊥ c)", "relative_intensity": 66, "raman_active": true, "kinetic_energy": "S 79%"}, {"frequency_cm-1": 188, "symmetry": "A (∥ c)", "relative_intensity": 2, "raman_active": true, "kinetic_energy": "S 79%", "motion": "turns FeS₄ groups"}, {"frequency_cm-1": 196, "symmetry": "E1 (⊥ c)", "relative_intensity": 88, "raman_active": true, "kinetic_energy": "S 88%"}, {"frequency_cm-1": 200, "symmetry": "E2", "relative_intensity": null, "raman_active": true, "kinetic_energy": "S 90%"}, {"frequency_cm-1": 204, "symmetry": "A (∥ c)", "relative_intensity": 6, "raman_active": true, "kinetic_energy": "S 90%"}, {"frequency_cm-1": 214, "symmetry": "E2", "relative_intensity": null, "raman_active": true, "kinetic_energy": "S 98%"}, {"frequency_cm-1": 215, "symmetry": "E1 (⊥ c)", "relative_intensity": 49, "raman_active": true, "kinetic_energy": "S 80%, Mn 16%"}, {"frequency_cm-1": 230, "symmetry": "A (∥ c)", "relative_intensity": 22, "raman_active": true, "kinetic_energy": "S 87%"}, {"frequency_cm-1": 233, "symmetry": "B", "relative_intensity": null, "raman_active": false, "kinetic_energy": "S 97%"}, {"frequency_cm-1": 241, "symmetry": "E2", "relative_intensity": null, "raman_active": true, "kinetic_energy": "S 94%"}, {"frequency_cm-1": 241, "symmetry": "B", "relative_intensity": null, "raman_active": false, "kinetic_energy": "S 82%", "motion": "stretches Mn–S"}, {"frequency_cm-1": 243, "symmetry": "E1 (⊥ c)", "relative_intensity": 58, "raman_active": true, "kinetic_energy": "S 91%"}, {"frequency_cm-1": 248, "symmetry": "B", "relative_intensity": null, "raman_active": false, "kinetic_energy": "S 86%", "motion": "stretches Mn–S"}, {"frequency_cm-1": 262, "symmetry": "A (∥ c)", "relative_intensity": 5, "raman_active": true, "kinetic_energy": "S 96%", "motion": "stretches Mn–S"}, {"frequency_cm-1": 263, "symmetry": "B", "relative_intensity": null, "raman_active": false, "kinetic_energy": "S 92%"}, {"frequency_cm-1": 264, "symmetry": "E2", "relative_intensity": null, "raman_active": true, "kinetic_energy": "S 98%"}, {"frequency_cm-1": 282, "symmetry": "E1 (⊥ c)", "relative_intensity": 5, "raman_active": true, "kinetic_energy": "S 86%"}, {"frequency_cm-1": 331, "symmetry": "B", "relative_intensity": null, "raman_active": false, "kinetic_energy": "S 98%", "motion": "stretches Fe–S symmetrically"}, {"frequency_cm-1": 333, "symmetry": "A (∥ c)", "relative_intensity": 1, "raman_active": true, "kinetic_energy": "S 99%", "motion": "stretches Fe–S symmetrically"}, {"frequency_cm-1": 345, "symmetry": "E1 (⊥ c)", "relative_intensity": 71, "raman_active": true, "kinetic_energy": "S 65%, Fe 34%", "motion": "stretches Fe–S antisymmetrically"}, {"frequency_cm-1": 357, "symmetry": "E2", "relative_intensity": null, "raman_active": true, "kinetic_energy": "S 64%, Fe 35%", "motion": "stretches Fe–S antisymmetrically"}, {"frequency_cm-1": 376, "symmetry": "A (∥ c)", "relative_intensity": 37, "raman_active": true, "kinetic_energy": "S 67%, Fe 33%", "motion": "stretches Fe–S antisymmetrically"}, {"frequency_cm-1": 378, "symmetry": "B", "relative_intensity": null, "raman_active": false, "kinetic_energy": "S 67%, Fe 33%", "motion": "stretches Fe–S antisymmetrically"}]}, "ground_state": {"method": "r²SCAN", "program": "dft", "energy_above_hull_meV_per_atom": 0, "magnetic_order": "antiferromagnetic"}, "notes_on_the_results": {"notes": ["The second strongest line, at 196 cm⁻¹, is 88% as strong as the strongest, so a small error could make them change places.", "The Born charges, as means over directions and each element's atoms, are 4.30 for La, 2.29 for Mn, 2.24 for Fe and −2.49 for S. A line's dipole needn't follow from the mean Born charges, since their principal values run from 3.36 to 5.45 for La, from 2.00 to 2.86 for Mn and from −3.07 to −1.70 for S.", "The remaining notes are on the crystal's structure and ground state.", "Without a U, the gap in r²SCAN of a compound with moments on an open d shell can be several times too narrow."]}, "run_times": {"this_property": ["r²SCAN finite-difference Γ-point phonons with their ground state (24 atoms, 45 k-points, spin-polarised): 19 min on 16 vCPUs (AMD EPYC).", "r²SCAN single point with Berry-phase polarisation, 25 runs (24 atoms, 96 k-points, spin-polarised): 44 s to 2.3 min each on 16 vCPUs, summing to 33 min.", "HSE06 single point (24 atoms, 36 k-points, spin-polarised): 2.5 min on 16 vCPUs (AMD EPYC).", "HSE06 DFPT permittivity and Born charges with their ground state (24 atoms, 36 k-points, further k-points of its own for the field's response, spin-polarised): 16 min on 32 vCPUs (AMD EPYC).", "Together these used 23 vCPU-hours."]}}